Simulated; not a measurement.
{"formula": "CeB2C", "space_group": "R-3m", "property": "surface energy and work function", "of": {"face": "(1 0 -1 1)", "terminations": ["B2C, with Ce at 0.96 Å beneath it as cut", "Ce, with 2 B at 0.45 Å beneath it as cut"]}, "method": {"name": "r²SCAN on a slab", "program": "dft", "known_error": "In our r²SCAN tests on four faces of Fe and Ni, work functions were 0.25 to 1.0 eV too low, and Fe's mean surface energy matched measurement; other magnets' are untested."}, "notes": ["The slab was started in the crystal's magnetic order, and no other was tried at the face.", "Its f electrons can settle in other orbitals than the crystal's, which isn't checked directly. In our tests that moved a metal's surface energy by about 0.1 J/m², and made an oxide's far too high.", "The surface stress is rough: in our test on one face of a metal, it went from 0.8 to 1.9 N/m with the mesh and the thickness.", "The moments are sizes, for each element's outermost atoms, however deep those lie. Each is within a sphere whose radius is about 0.4 of its atom's shortest bond, so a change in that bond at the face changes the value by that alone.", "The cut breaks 35.8 Ce–B (2.79 to 3.07 Å), 14.3 Ce–Ce (3.83 to 3.85 Å), 7.2 B–B (1.82 Å) and 7.2 Ce–C (2.52 to 2.68 Å) bonds per nm², for the two new faces together.", "The slab's two sides differ, so its energy and stress are their means, and any pair of numbers is in the order of the terminations.", "The slab is bare and stoichiometric. A learned potential (PET-OMat) chose its cut and starting positions, from which r²SCAN relaxed it, with its middle held. A reconstruction may have been missed, and no other thickness was tried.", "The remaining notes are on the crystal's structure and ground state.", "r²SCAN leaves the 4f electron of trivalent Ce at the Fermi level, which can make an insulator a metal. A partly filled 4f shell has several states in r²SCAN, and a calculation can end in one that is up to 0.1 eV per atom above the lowest.", "r²SCAN can give a metal moments that are too large, or that the real one lacks, and can choose the wrong order."], "caution": "Some of these results are doubtful; see the notes after them.", "structure": {"cell": {"a": 6.617, "c": 11.304}, "sites": [["Ce", "3a", 0, 0, 0], ["Ce", "6c", 0, 0, 0.3126], ["B", "18g", 0.2754, 0, 0.5], ["C", "9d", 0.5, 0, 0.5]], "relaxed_in": "r²SCAN", "starting_structure": "a measured one from the Crystallography Open Database", "slab": {"atoms": 48, "thickness_A": 10.2, "surface_cell": {"a": 6.62, "b": 8.45, "gamma": 90.0}}}, "values": {"mean_surface_energy_J_per_m2": 1.89, "work_function_eV": [4.26, 2.32], "mean_tensile_surface_stress_averaged_over_directions_N_per_m": 0.2, "outer_atoms_move_out_from_slab_middle_A": [{"B": -0.3, "C": 0.02}, {"Ce": 0.01}], "moment_within_spheres_of_topmost_atoms_μB": [{"Ce": 0.68}, {"Ce": 0.86}], "their_moment_within_spheres_in_the_crystal_μB": [{"Ce": 0.02}, {"Ce": 0.02}]}, "ground_state": {"method": "r²SCAN", "program": "dft", "energy_above_hull_meV_per_atom": 0, "magnetic_order": "antiferromagnetic"}, "notes_on_the_results": {"notes": ["Those differ slightly, which adds to the error of any difference between the runs, and can by itself fail a check.", "Another cut of this face gives 1.83 J/m².", "The remaining notes are on the crystal's structure and ground state.", "Learned potentials relaxed some other structures of this formula and put them higher, and DFT didn't calculate them, so one may still be lower."]}, "run_times": {"this_property": ["The learned potential PET-OMat, first guess at the structure, which DFT may not use (24 atoms): 11 s on 4 vCPUs (AMD EPYC).", "The learned potential PET-OMat, screening and relaxations of candidate slabs, 4 runs: from 79 s (at most 96 atoms, 1 face) to 3.7 min (at most 96 atoms, 6 faces) on 16 vCPUs, summing to 10 min.", "r²SCAN relaxation in a fixed cell, 2 runs (spin-polarised, cell with vacuum): 54 s (48 atoms, 36 k-points, 6 steps) and 20 min (72 atoms, 24 k-points, 8 steps) on one H100 GPU.", "r²SCAN relaxation in a fixed cell (96 atoms, 24 k-points, spin-polarised, cell with vacuum, 6 steps): 87 min on 16 vCPUs (AMD EPYC).", "r²SCAN single point, 3 runs (spin-polarised): from 5.2 min (24 atoms, 918 k-points) to 16 min (48 atoms, 81 k-points, cell with vacuum) on 16 vCPUs, summing to 34 min.", "r²SCAN single point, 4 runs (spin-polarised): from 27 s (24 atoms, 9×9×9 k-mesh) to 9.0 min (96 atoms, 45 k-points, cell with vacuum) on one H100 GPU, summing to 18 min.", "r²SCAN relaxation in a fixed cell, 2 runs (48 atoms, 30 k-points, spin-polarised, cell with vacuum): 97 s (5 steps) and 2.4 min (6 steps) on 16 vCPUs (AMD EPYC).", "r²SCAN single point, 2 runs (48 atoms, 63 k-points, spin-polarised, cell with vacuum): 2.6 to 3.4 min each on 16 vCPUs.", "r²SCAN relaxation in a fixed cell, with its SCF unconverged (72 atoms, 24 k-points, spin-polarised, cell with vacuum): 27 min on 16 vCPUs (AMD EPYC).", "Together these used 45 vCPU-hours and 39 min of an H100.", "These runs were for 5 cuts of its faces together."]}}